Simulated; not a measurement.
{"formula": "Rb5CrCl8", "space_group": "Cmmm", "property": "relaxed structure and formation energy", "method": {"name": "r²SCAN+U+rVV10 (U = 1 eV on Cr)", "program": "dft", "known_error": "On oxides and halides with a U in our tests, it missed measured formation enthalpies by 0.03 eV per atom and volumes by 2% on average. Its competing phases and elements may have used any of our builds. Put on one zero, their energies agreed within 0.13 meV per atom in nine of ten, but about one magnetic run in fifty ended in another state."}, "notes": ["A learned potential took the relaxation's first steps, and DFT finished it. No distortion of lower symmetry was looked for, except any that an order of spins or orbitals brings, so the crystal may be unstable against one.", "The hull is built from a list of measured and predicted phases of these elements, in the same method. Most of those were relaxed by a learned potential and then loosely by DFT, which in a few left the potential's cell as it was.", "The energies of the metals with a U, and of O₂, F₂ and Cl₂, each have a shift that is fitted to measured formation enthalpies.", "A label such as Rb1 counts that element's sites, in the structure's order.", "The formation energy is relative to bcc Rb, Cr's fitted energy and Cl₂'s fitted energy.", "Our list of phases has no other structure of this formula, so none was compared.", "In our tests on five chlorides and bromides, the gap in r²SCAN with a U was up to 1.5 eV too narrow.", "r²SCAN+U+rVV10 can choose the wrong magnetic order, or give one to a crystal that really has none."], "caution": "Some of these results are doubtful; see the notes after them.", "values": {"formation_energy_eV_per_atom": -1.978, "energy_above_hull_meV_per_atom": 58, "band_gap_eV": 3.1, "gap_is_direct": false, "least_direct_gap_eV": 3.13, "density_g_per_cm3": 2.43, "volume_Å3_per_atom": 37.2, "magnetic_order": "ferromagnetic", "kind_of_order_is_decided_in_this_method": false, "net_moment_μB_per_formula_unit": 3.0, "dimensions_of_bonding": 3, "is_polar": false, "nearest_neighbours_Å": {"Cr–Cl": 2.37, "Rb–Cl": 3.2}, "neighbours": {"Rb1": "6 Cl (2 at 3.20 and 4 at 3.29 Å)", "Rb2": "6 Cl (2 at 3.23, 2 at 3.26 and 2 at 3.29 Å)", "Cr": "6 Cl (4 at 2.37 and 2 at 2.39 Å) [CrCl₆ octahedron]", "Cl1": "5 Rb (1 at 3.20 and 4 at 3.23 Å)", "Cl2": "1 Cr at 2.39 Å and 4 Rb at 3.29 Å", "Cl3": "1 Cr at 2.37 Å and 3 Rb (2 at 3.26 and 1 at 3.29 Å)"}, "lowest_mixture_of_other_formulas": [{"formula": "RbCl", "space_group": "Pm-3m", "share_of_atoms": 0.5, "formation_energy_eV_per_atom": -2.226, "structure_is_from": "the Materials Project"}, {"formula": "Rb3Cr2Cl9", "space_group": "P6_3/mmc", "share_of_atoms": 0.5, "formation_energy_eV_per_atom": -1.846, "structure_is_by_analogy": true}], "energy_above_that_mixture_meV_per_atom": 58}, "structure": {"cell": {"a": 9.175, "b": 12.615, "c": 9}, "sites": [["Rb", "2a", 0, 0, 0], ["Rb", "8m", 0.25, 0.25, 0.2522], ["Cr", "2d", 0, 0, 0.5], ["Cl", "4i", 0, 0.2533, 0], ["Cl", "4j", 0, 0.1898, 0.5], ["Cl", "8o", 0.1837, 0, 0.3141]], "relaxed_in": "r²SCAN+U+rVV10 (U = 1 eV on Cr)", "before_relaxation": {"source": "a guess, made by putting other elements into another crystal's structure, and relaxing or resizing it with learned potentials", "space_group": "Cmmm", "cell": {"a": 9.141, "b": 12.715, "c": 9.128}, "sites": [["Rb", "2a", 0, 0, 0], ["Rb", "8m", 0.25, 0.25, 0.2526], ["Cr", "2d", 0, 0, 0.5], ["Cl", "4i", 0, 0.2521, 0], ["Cl", "4j", 0, 0.1887, 0.5], ["Cl", "8o", 0.1846, 0, 0.3161]]}}, "notes_on_the_results": {"notes": ["The RbCl in the mixture lies 5 meV per atom below its usual form, which is in space group Fm-3m (COD 9009736).", "The relaxed crystal is itself among the listed phases, one built by analogy with a form of Li₅CrCl₈.", "The magnetic order is undecided, since the lowest states are too close to rank with confidence. The spins lie 7.8 Å or more apart and hardly couple, so they would be paramagnetic at all but the lowest temperatures.", "The gap depends on the order: in r²SCAN+U+rVV10 and on the same k-points, another state, with opposed spins and no net moment, has a gap that is 0.06 eV wider.", "Occupations of the d shells' natural orbitals, out of 1 for each spin, with U = 1 eV on Cr: Cr, majority 0.99 × 2, 0.98, 0.37, 0.36 and minority 0.25, 0.24, 0.08 × 3.", "The band gap is indirect, from the zone-boundary point k = (0.5, 0.5, 0.5) to the zone-boundary point k = (0, 1, 0). Both edges of the gap belong to the majority spin. The least direct gap within one spin lies at the zone-boundary point k = (0, 1, 0.5). Here k is in the reciprocal axes of the conventional cell."]}, "run_times": {"relaxation_and_ground_state": ["The learned potential PET-OMat, first guess at the structure, which DFT may not use (14 atoms): 12 s on 4 vCPUs (AMD EPYC).", "r²SCAN+U+rVV10 single point, 6 runs (14 atoms, spin-polarised): from 21 s (3×3×3 k-mesh, light settings) to 35 s (32 k-points, light settings) on 4 vCPUs (Intel Xeon), summing to 2.6 min.", "r²SCAN+U+rVV10 single point, 5 runs (28 atoms, spin-polarised, light settings): from 6 s to 20 s (both of those: 16 k-points) on 16 vCPUs, summing to 62 s.", "r²SCAN+U+rVV10 relaxation, 4 runs (spin-polarised): from 8 s (14 atoms, 16 k-points, 6 steps) to 16 s (14 atoms, 72 k-points, 2 steps) on 16 vCPUs, summing to 52 s.", "r²SCAN+U+rVV10 single point (14 atoms, 3×3×3 k-mesh, light settings): 46 s on 4 vCPUs (Intel Xeon).", "r²SCAN+U+rVV10 single point with band energies, 2 runs (14 atoms, 96 k-points, spin-polarised): 16 s (bands at 33 k-points) and 20 s (bands at 27 k-points) on 16 vCPUs (Intel Xeon).", "Together these used 54 vCPU-minutes."]}}